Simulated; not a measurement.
{"formula": "Ti2V2Al3", "space_group": "Cmmm", "property": "Bader charges", "method": {"name": "r²SCAN, with Bader's analysis of the density", "program": "our DFT code", "known_error": "In our tests on over 100 crystals, our DFT code's and VASP's mean charges of an element differed by 0.01 e in the median, and by about 0.3 e at most, in perchlorates, where our DFT code's match a calculation with all the electrons."}, "notes": ["Sites are numbered by element in the order of the structure's list, and are given only where an element's atoms differ by 0.05 e or more.", "A Bader charge is not an oxidation state: in a salt it's usually smaller, and in an alloy it also counts how the atoms share the space.", "Our own script averages the atoms' charges, and gives any maximum of the density on a bond between two like atoms of a non-metal or metalloid to those atoms.", "Electrons between the atoms, as in an electride, count as an atom's unless the density has a maximum there."], "values": {"mean_charges_e": {"Ti": 0.77, "V": -0.08, "Al": -0.46}, "charges_of_unlike_sites_e": {"Al1": -0.79, "Al2": -0.29}, "mean_basin_volumes_Å3": {"Ti": 12.6, "V": 14.4, "Al": 17.1}}, "structure": {"cell": {"a": 4.236, "b": 18.603, "c": 2.674}, "sites": [["Ti", "4i", 0, 0.0737, 0], ["V", "4i", 0, 0.2144, 0], ["Al", "2c", 0.5, 0, 0.5], ["Al", "4j", 0, 0.3459, 0.5]], "relaxed_in": "r²SCAN", "starting_structure": "a calculated one from the Alexandria database"}, "ground_state": {"method": "r²SCAN", "program": "our DFT code", "energy_above_hull_meV_per_atom": 62, "magnetic_order": "none"}, "run_times": {"this_property": ["Our DFT code, r²SCAN single point with Bader charges (7 atoms, 832 k-points): 37 s on 4 vCPUs (AMD EPYC)."]}}